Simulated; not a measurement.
{"formula": "NdBi2O4Br", "space_group": "P4/mmm", "property": "band gap", "method": {"name": "HSE06, without phonons or spin–orbit coupling, but for the values that name the coupling", "program": "our DFT code", "known_error": "In our tests on 56 compounds of Tl, Pb or Bi, HSE06 without spin–orbit coupling missed the measured gap by 0.5 eV on average, and was usually too wide."}, "notes": ["Real 4f levels can lie within the gap, and absorb light below it.", "In our tests on 16 gaps under 4 eV, HSE06 with the coupling was 0.2 eV narrower than measured on average, and it can be 1 eV narrower in an ionic crystal.", "The remaining notes are on the crystal's structure and ground state.", "Nd is calculated as trivalent, with its 4f electrons held in the core, so their moment and levels are left out. Its PAW file is pslibrary's, regenerated with an added f projector that was set by agreement with VASP.", "The ground state's values with spin–orbit coupling are our DFT code's without it, plus the changes that VASP finds in r²SCAN, since our DFT code can't add it with our PAW files that hold 4f electrons in the core."], "caution": "The crystal's structure or ground state is in some doubt; see the notes after the results.", "structure": {"cell": {"a": 3.945, "c": 9.344}, "sites": [["Nd", "1a", 0, 0, 0], ["Bi", "2h", 0.5, 0.5, 0.272], ["O", "4i", 0, 0.5, 0.1571], ["Br", "1b", 0, 0, 0.5]], "relaxed_in": "r²SCAN", "starting_structure": "a measured one from the Crystallography Open Database"}, "values": {"band_gap_eV": 2.14, "gap_type": "indirect", "valence_top_at": "R", "conduction_bottom_at": "Γ", "least_direct_gap_eV": 2.81, "least_direct_gap_at": "Γ", "band_gap_with_spin_orbit_eV": 1.97, "least_direct_gap_with_spin_orbit_eV": 2.67}, "ground_state": {"method": "r²SCAN", "program": "our DFT code", "energy_above_hull_meV_per_atom": 0, "band_gap_eV": 1.66, "band_gap_with_spin_orbit_eV": 1.49, "magnetic_order_without_4f_moments": "none"}, "notes_on_the_results": {"notes": ["The gap with spin–orbit coupling is HSE06's, less the 0.17 eV that the coupling takes from the gap in VASP's r²SCAN on this structure. That is only an estimate, and may be too wide, since VASP's band edges weren't searched for. The least direct gap with it is estimated in the same way. The coupling can't be added in our DFT code, since our PAW files with 4f electrons in the core are only scalar-relativistic.", "The remaining notes are on the crystal's structure and ground state.", "The ground state's band edges weren't searched for again with spin–orbit coupling, so its gap with that may be too wide."]}, "run_times": {"this_property": ["Our DFT code, HSE06 single point with band energies (8 atoms, 64 k-points, bands at 1 k-point): 22 s on 16 vCPUs (AMD EPYC)."]}}